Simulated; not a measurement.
{"step": "MoOCl3* → MoOCl2* + Cl*", "face": "Mo₅Si₃(110)", "about": "Part of a network of reactions for the thermal atomic layer deposition of Mo5Si3 on itself. The slab was cut from the crystal at rev-vdW-DF2's lattice (a = 9.661, c = 4.905 Å), and is 6.8 Å thick, with its lowest 39% of atoms held and Si outermost. In rev-vdW-DF2 it had the lowest surface energy of 18 endings of 3 low-index faces that aren't polar, each in its smallest cell, at chemical potentials midway between those of the film's equilibria with its two neighbouring solids. In rev-vdW-DF2's tests of this slab with Cl, CO and an adatom, a finer k-mesh than the energies' moved an energy of adsorption by up to 0.01 eV (0.7%), a wider cell (where the site was the same) by 0.010 eV (0.5%), and more held layers by 0.11 eV (5.8%), where the percentages are of those energies' mean size.", "method": "Plane-wave PAW DFT in our DFT code. rev-vdW-DF2 made the structures and vibrations, from starts that learned potentials proposed, and r²SCAN+rVV10, optB88-vdW and RPBE are single points on those structures. optB88-vdW is close kin to rev-vdW-DF2, so their agreement shows little, and RPBE has no dispersion, so it binds large fragments too weakly. A star marks what is adsorbed. Each fragment is alone in its cell on a clean face, where a film that grows is crowded and rough. Energies are electronic, with no zero-point energy unless they say so. The slab is Mo30Si24, with its lowest 21 atoms held, in a cell of 1.01 nm² by 22.5 Å, with a dipole correction. Its k-mesh is 2×2 shifted for structures and 3×3 for energies, which are extrapolated from a Gaussian smearing of 0.2 eV. Each energy had a search for lower electronic states. rev-vdW-DF2's also tested for a magnet, and the other methods have spin only where it found one. Wavenumbers are with the slab held still, so by the reduced mass the stretch of a bond to one of its atoms is too low, by up to about half where that atom is much the lighter. Reactants and products are each at their lowest found, and apart, from runs that aren't among those timed here. For a metal complex that any cycle doses, a whole silane, H2, O2, O3 and N2O, that is only among the forms in which it lands from the gas. Free molecules and solids were relaxed in rev-vdW-DF2 too, in cells and meshes of their own, and each method has one cutoff for them and the slab. Atoms count as bonded within 1.22 times the sum of their covalent radii plus 0.1 Å, and hollows of different stacking aren't told apart.", "search": "The learned potential PET-MAD began 18 scans and 40 guesses with the bonds half made, and refined the lowest, which it also tried at 24 other places. Another learned potential climbed from 32 copies of the lowest tops. DFT tried 1 of the lowest paths, and a lower one may exist. Moves between sites and conformers are taken to be faster than the step. One calculator jumped between all these structures, which is the likely cause of any warning on its trajectory's energy.", "known_errors": ["Against 15 barriers of small molecules on Ru, Rh, Ir and NiAl, derived from measurements (three are those of functionals that match molecular beams, one of them RPBE), the mean absolute error was 0.41 eV (46% of the mean size) in rev-vdW-DF2, 0.50 (55%) in r²SCAN+rVV10, 0.35 (39%) in optB88-vdW and 0.16 (18%) in RPBE. On average rev-vdW-DF2 put the 7 from the gas 0.56 eV (77%) too low, the 5 splittings on the surface 0.29 eV (31%) too low and the 3 recombinations 0.28 eV (22%) too high. In rev-vdW-DF2, 29 differences between them of over 0.2 eV (0.87 on average) were 58% off, and 86% had the right sign. So rev-vdW-DF2 missed our pass mark (0.2 eV and 25%, with differences under 50% off and 85% right in sign). RPBE met it. Trends between faces are barely tested. No measured case had a halogen, a precursor or a large ligand, or was on Mo or a silicide.", "In all 26 whole reactions that were checked against tabulated enthalpies (of metal halides, carbonyls and RuO₄), all four methods put the way from the gaseous precursor to the film too far uphill, by a mean 1.6 to 1.9 eV a molecule (47% to 57% of the mean size). Their spread doesn't show this error, and how it's shared among the steps is unknown.", "A random 162 steps were searched again on PET-MAD alone, about three times as hard and from another seed. In rev-vdW-DF2 its top was over 0.1 eV lower (about 14% of a typical barrier) in 24, and that much higher in 11. Only 10 of the lower ones were converged saddles that lead to the products, and those were at most 0.5 eV lower.", "As a test of the program alone, VASP made r²SCAN+rVV10 single points on the same structures for 1099 steps of smaller fragments without spin. Its barriers differed from our DFT code's by a mean 0.004 eV (0.6% of their mean size), and by at most 0.03."], "outcome": "The top is a saddle that was converged on DFT's forces, with a negative curvature along its mode. DFT relaxations from its two sides gave the structures before and after it. Those could stop at 0.05 eV/Å, so either may be a shelf and no true minimum.", "top_above_the_reactants_eV": {"rev-vdW-DF2": 0.18, "r²SCAN+rVV10": 0.19, "optB88-vdW": 0.17, "RPBE": 0.16, "range": "0.03 eV, 17% of their mean size (0.02 eV without RPBE)"}, "top_above_the_free_molecule_eV": {"rev-vdW-DF2": -3.25, "r²SCAN+rVV10": -3.4, "optB88-vdW": -3.17, "RPBE": -1.47, "range": "1.93 eV, 68% of their mean size (0.23 eV without RPBE)", "signs": "agree"}, "reaction_energy_eV": {"rev-vdW-DF2": -0.74, "r²SCAN+rVV10": -0.8, "optB88-vdW": -0.72, "RPBE": -0.57, "range": "0.23 eV, 33% of their mean size (0.08 eV without RPBE)", "signs": "agree"}, "rates": {"about": "By transition-state theory, at kT/h over the highest in free energy of the top and the two sides, with no tunnelling, diffusion or count of equivalent paths. Where two fragments meet, a constant is per site, and is to be multiplied by both coverages. The adsorbate's atoms vibrate harmonically on a rigid slab, with imaginary modes and those under 50 cm⁻¹ raised to that, which understates the entropy of what is loosely bound.", "°C": [200, 300, 400], "forward": {"rev-vdW-DF2_zero_point_change_to_the_top_eV": -0.01, "rev-vdW-DF2_prefactor_over_the_top_at_300_°C_per_s": "3.3e+12", "log10_rate_constant_per_s": {"rev-vdW-DF2": [10.7, 11.0, 11.2], "r²SCAN+rVV10": [10.6, 11.0, 11.2], "optB88-vdW": [10.8, 11.1, 11.3], "RPBE": [10.9, 11.2, 11.4], "range": [0.3, 0.2, 0.2], "range_without_RPBE": [0.2, 0.1, 0.1]}}, "backward": {"rev-vdW-DF2_zero_point_change_to_the_top_eV": -0.01, "rev-vdW-DF2_prefactor_over_the_top_at_300_°C_per_s": "1.1e+13", "log10_rate_constant_per_s": {"rev-vdW-DF2": [3.3, 5.0, 6.2], "r²SCAN+rVV10": [2.6, 4.4, 5.7], "optB88-vdW": [3.7, 5.3, 6.5], "RPBE": [5.5, 6.8, 7.7], "range": [2.9, 2.4, 2.0], "range_without_RPBE": [1.1, 0.9, 0.8]}}, "from_the_gas": {"about": "Of an ideal gas that is trapped at every collision, and then either leaves or takes this step, on 15 sites a nm².", "collisions_per_site_and_s_at_10_Pa": [5500.0, 5000.0, 4600.0], "log10_chance_per_collision": {"rev-vdW-DF2": [0.0, 0.0, 0.0], "r²SCAN+rVV10": [0.0, 0.0, 0.0], "optB88-vdW": [0.0, 0.0, 0.0], "RPBE": [0.0, 0.0, 0.0], "range": [0.0, 0.0, 0.0], "range_without_RPBE": [0.0, 0.0, 0.0]}}}, "in_rev-vdW-DF2": {"apart": {"MoOCl3*": "Mo to 3 Mo and 3 Si; Cl to 2 Mo (×2); O to 1 Si", "MoOCl2*": "Mo to 3 Mo and 3 Si; Cl to 2 Mo (×2); O to 1 Si", "Cl*": "Cl to 2 Mo"}, "along_the_path": {"before": {"eV_against_the_top_on_the_structures_mesh": -0.17, "parting_Mo1–Cl4_Å": 2.64, "bonded": "Mo to 3 Mo and 3 Si; Cl to 2 Mo (×2); O to 1 Si"}, "top": {"eV_against_the_top_on_the_structures_mesh": 0.0, "parting_Mo1–Cl4_Å": 3.33, "bonded": "Mo to 3 Mo and 3 Si; Cl to 2 Mo (×2); O to 1 Si"}, "after": {"eV_against_the_top_on_the_structures_mesh": -0.06, "parting_Mo1–Cl4_Å": 3.79, "bonded": "Mo to 3 Mo and 3 Si; Cl to 2 Mo; Cl to 2 Mo and 1 Si; O to 1 Si"}}, "at_the_top": {"bonds_to_the_slab_Å": {"Mo1–Si(s)": [2.45, 2.51, 2.59], "Mo1–Mo(s)": [3.04, 3.1, 3.17], "Cl2–Mo(s)": [2.49, 2.52], "Cl4–Mo(s)": [2.46, 2.49], "O5–Si(s)": [1.66]}, "own_bonds_Å": {"Mo1–Cl2": 2.93, "Mo1–Cl3": 2.29, "Mo1–O5": 1.97}, "bader_charge_e": -1.81, "bader_charges_e": {"Mo1": 1.02, "Cl2": -0.53, "Cl3": -0.48, "Cl4": -0.54, "O5": -1.28}, "work_function_eV": {"clean": 4.92, "with_it": 5.53}, "d_band_centre_of_the_bonded_atoms_when_clean_eV": -0.34, "largest_move_of_a_slab_atom_Å": 0.21, "wavenumbers_cm-1": "59i 51 98 104 130 149 164 174 190 235 255 274 371 464 663", "structure_Å": "Mo1 0.00 0.00 0.99; Cl2 0.73 -2.83 1.21; Cl3 -0.83 0.05 3.12; Cl4 -3.25 0.71 1.10; O5 1.88 0.15 1.57; Mo(s) 0.61 0.61 -1.99; Si(s) -1.06 -1.17 -0.97; Mo(s) 1.65 -1.92 -0.93; Mo(s) -1.92 1.47 -0.86; Si(s) 2.33 0.64 0.05; Si(s) 0.43 2.25 0.12; Mo(s) -0.17 -3.86 -0.91; Mo(s) -3.78 -0.52 -0.96"}}, "doubts": ["Some of these results are doubtful; see the notes after them."], "notes_on_the_results": {"doubts": ["MoOCl3* is 0.71 eV higher in rev-vdW-DF2 in the lowest pose found with no bond past the usual limit."]}, "run_times": ["a search for a fragment's poses with the learned potential PET-MAD (59 atoms): 1,512 s on 16 vCPUs (Intel Xeon).", "a search for a step's saddles with the learned potential PET-MAD (59 atoms): 766 s on 16 vCPUs (Intel Xeon).", "rev-vdW-DF2 search for a saddle and its ends in our DFT code, with the learned potential PET-MAD choosing the steps, 4 runs (59 atoms): 173 to 759 s each on 16 vCPUs (AMD EPYC, Intel Xeon).", "rev-vdW-DF2 relaxation of a slab in our DFT code (54 atoms): 20 s on 16 vCPUs (AMD EPYC).", "rev-vdW-DF2 single point on a slab in our DFT code, with a search for lower electronic states, 3 runs (54 to 59 atoms): 14 to 269 s each on 16 vCPUs (AMD EPYC, Intel Xeon).", "r²SCAN+rVV10 single point on a slab in our DFT code, with a search for lower electronic states, 2 runs (54 to 59 atoms): 73 to 105 s each on 16 vCPUs (AMD EPYC, Intel Xeon).", "optB88-vdW single point on a slab in our DFT code, with a search for lower electronic states, 2 runs (54 to 59 atoms): 19 to 25 s each on 16 vCPUs (AMD EPYC).", "RPBE single point on a slab in our DFT code, with a search for lower electronic states, 2 runs (54 to 59 atoms): 16 to 25 s each on 16 vCPUs (AMD EPYC).", "searches for saddles and their ends with a learned potential, and not DFT (59 atoms): 25 s on one shared H100.", "rev-vdW-DF2 force constants of an adsorbate by finite differences in our DFT code (59 atoms): 454 s on 16 vCPUs (Intel Xeon)."]}